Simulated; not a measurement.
{"material": "amorphous SiO₂/largely crystalline HfO₂ with an oxide layer of Sn, at 3.6×10¹⁴ cations/cm²", "family": "thinner and thicker dipole layers between amorphous silica and largely crystalline hafnia", "design": {"dopant": "Sn", "codopant": null, "share": 50, "cations": 4}, "added_cations_1e14_per_cm2": {"Sn": 3.63}, "method": "Learned potentials made this structure. NEP89 quenched the two films, and PET-MAD relaxed them, and then, with every mass set to 25 u, melted the middle of the stack at 5000 K, held it at 3200 K for 4.5 ps, cooled it to 1400 K in 9 ps and then to 100 K, and relaxed it. r²SCAN at 500 eV (PAW, Γ point, dipole correction) then relaxed it for up to 12 steps, towards 0.12 eV/Å. Atoms tagged 0 stayed where the potentials put them, and those tagged 2 moved as one body. The undoped stacks' and crystalline oxides' values were calculated beforehand in the DFT code, with the same PAW files. A threshold shift is the vacuum step of a blank, which is the same stack with a layer of HfO₂, less this stack's. The blank's layer has as many cations as this one. What HSE06 adds to the blank is taken from a blank with eight. No cell was tested for whether bonds still join the silica to the hafnia.", "check_against_measurements": "At this dose the method failed its check. With La, Al and Y, mean shifts from the blank were 0.165 V off, where predicting no shift gives 0.166, though the three came out in the measured order. From the stack with no layer, which wasn't the check's zero, they were 0.05 V off. The measured values were interpolated or scaled from other doses, and the other elements and quantities are unchecked at this one. No measured shift was compared for Sn.", "limits": "There is no silicon channel, gate metal or fixed charge, and the layer was put at the interface by hand. The potentials have no explicit long-range electrostatics. PET-MAD's energies favour large dipoles more than r²SCAN's do, so it probably exaggerates differences between layers. The slab's free faces can set its gap. The melt's height is fixed by an assumed volume for each oxide, which the added thickness mostly repeats.", "note": "This is one small glass. Its step scatters from glass to glass by 0.6 to 1.2 V, depending on the layer, so only the mean of many is a prediction. A state's shares are as the DFT code divides it among the atoms, and another division would give other shares.", "zero_of_the_shifts": "The blank only adds HfO₂ to HfO₂, which should shift nothing, yet its vacuum step lies 0.21 ± 0.05 V from that of the stack with no layer, for an unknown cause. So the zero of these shifts is unsure by about that much, and those from the blank were mostly more negative than the measured ones. This layer's mean shift is negative from the blank and positive from the stack with no layer, so the calculation doesn't show which way it moves a threshold.", "threshold_shift_of_all_cells_V": {"mean": -0.082, "standard_error": 0.066, "cells": 118, "mean_from_the_stack_with_no_layer": 0.111}, "r2SCAN": {"vacuum_step_hafnia_less_silica_eV": -0.733, "slab_gap_eV": 3.111, "highest_filled_state_shares": {"O": 0.95, "Si": 0.0, "Hf": 0.05, "Sn": 0.0}, "lowest_empty_state_shares": {"O": 0.58, "Si": 0.06, "Hf": 0.02, "Sn": 0.34}, "threshold_shift_V": -0.678, "largest_force_left_eV_per_angstrom": 0.552, "dopants": {"Sn": {"effective_coordination_number": 4.8, "oxygen_bond_angstrom": 2.002, "share_of_its_oxygens_on_Si": 0.6, "share_of_its_oxygens_on_Hf": 0.6}}, "Si_O_Si_bridges": 39, "oxygens_on_one_Si": 18, "O_O_bonds": 0}, "structure_from_the_learned_potentials": {"cell_angstrom": [10.5, 10.5, 28.0], "elements": "O Si O Si O O Si Si O Si O Si O O O O Si O O O O Si Si O O O Si O O O O O Si O O O O Si O O O O Si O O Si Si Si O O O Si O O Si O O O O O O Si Si O O O O O Si Si Si Si O Hf O O Hf O O O Hf Hf O O O Hf O Hf O Hf O O Hf O O O O Hf O O O O O Hf Hf O O Hf Hf O O Hf Hf O Hf O O Hf O O O O O O O O Hf O Hf O Hf O O O O O O Hf O O O Hf Hf Hf O O O O Sn O Sn O Sn O Sn O", "tags": "001110000111110001010111100110010101011101101011111100110110000000000011112222222112121111212222121111112121222222222121111222211122121211112111111111111111", "positions_angstrom": [[10.264, 2.8, 5.448], [2.263, 7.018, 6.992], [4.508, 5.169, 12.673], [6.916, 1.921, 13.584], [4.392, 7.507, 10.687], [3.798, 2.827, 8.237], [10.419, 5.594, 7.488], [8.931, 3.667, 5.957], [3.517, 6.931, 5.989], [1.712, 5.574, 15.536], [5.886, 1.974, 9.626], [4.379, 2.607, 9.729], [7.813, 4.387, 11.702], [5.424, 10.272, 11.018], [2.628, 7.058, 8.573], [5.298, 7.05, 7.813], [6.586, 6.3, 8.405], [5.537, 1.762, 12.746], [7.691, 7.498, 8.47], [8.94, 6.396, 10.53], [1.378, 5.684, 6.809], [10.145, 7.851, 15.63], [3.953, 9.174, 13.938], [9.081, 2.626, 9.993], [5.911, 9.154, 16.614], [4.754, 1.205, 6.296], [3.985, 2.627, 6.633], [7.779, 0.073, 9.961], [0.402, 0.3, 10.877], [5.816, 10.239, 8.266], [1.142, 0.468, 6.078], [9.467, 10.068, 13.222], [9.658, 3.0, 8.518], [1.131, 1.341, 14.501], [2.437, 2.69, 6.084], [7.183, 6.941, 17.37], [10.167, 6.987, 8.264], [7.522, 5.859, 11.106], [2.51, 3.538, 12.31], [7.455, 0.754, 14.523], [7.506, 3.908, 5.17], [1.847, 8.474, 10.565], [6.222, 0.365, 9.699], [3.308, 9.922, 7.388], [10.226, 3.39, 12.247], [5.055, 7.336, 6.226], [0.758, 9.5, 9.987], [9.08, 7.453, 9.328], [6.496, 5.651, 9.869], [8.072, 1.91, 12.276], [9.71, 8.796, 10.033], [3.363, 4.676, 11.592], [1.452, 8.335, 6.484], [1.031, 9.946, 8.485], [2.884, 7.244, 10.188], [3.639, 1.565, 10.786], [5.306, 8.948, 6.002], [2.44, 5.863, 10.973], [6.973, 6.953, 12.119], [5.923, 6.235, 5.36], [10.247, 4.506, 8.67], [1.723, 9.815, 7.063], [6.281, 4.722, 5.932], [6.855, 5.044, 7.421], [4.933, 3.802, 6.004], [8.547, 2.899, 7.339], [9.44, 5.187, 6.266], [0.447, 2.175, 7.933], [0.943, 2.064, 6.363], [4.836, 10.209, 6.961], [4.529, 0.797, 11.92], [8.847, 3.182, 11.518], [5.871, 6.334, 14.564], [9.503, 0.608, 14.958], [0.441, 6.449, 22.766], [0.436, 8.891, 22.828], [9.191, 2.503, 22.405], [2.187, 6.498, 20.808], [3.937, 6.448, 22.765], [2.188, 1.251, 20.824], [2.187, 7.744, 22.397], [3.092, 1.158, 15.509], [0.422, 0.137, 19.221], [9.188, 9.223, 21.014], [5.797, 4.558, 16.693], [5.69, 2.503, 22.405], [4.234, 10.318, 19.118], [4.147, 9.254, 17.403], [4.381, 7.32, 17.92], [2.379, 6.491, 18.665], [5.685, 6.502, 20.807], [3.844, 2.514, 18.845], [0.44, 5.085, 21.289], [2.188, 3.969, 21.008], [7.439, 8.891, 22.83], [0.439, 3.647, 22.824], [4.664, 0.941, 16.79], [9.188, 7.747, 22.398], [3.9, 5.241, 19.199], [8.692, 7.844, 14.978], [3.358, 9.555, 15.409], [7.462, 5.188, 19.2], [9.038, 4.953, 16.902], [5.714, 5.819, 18.33], [3.938, 10.337, 21.306], [9.216, 2.545, 15.286], [9.191, 6.499, 20.811], [9.108, 6.16, 18.42], [7.44, 10.339, 21.308], [5.69, 3.973, 21.01], [7.44, 1.205, 22.782], [2.189, 2.5, 22.406], [0.438, 10.337, 21.306], [9.192, 3.969, 21.006], [7.442, 5.085, 21.287], [0.442, 1.204, 22.782], [3.936, 8.889, 22.826], [9.021, 1.422, 18.71], [3.94, 1.203, 22.781], [1.979, 0.773, 17.187], [3.656, 0.127, 13.148], [7.364, 0.316, 19.221], [0.911, 4.296, 15.004], [5.69, 9.227, 21.018], [7.442, 3.648, 22.82], [5.689, 1.255, 20.824], [5.688, 7.745, 22.397], [3.218, 5.675, 14.996], [7.835, 3.586, 16.237], [5.555, 8.822, 13.875], [3.938, 5.085, 21.289], [2.187, 9.224, 21.015], [9.986, 7.796, 17.319], [9.189, 1.25, 20.825], [0.163, 2.704, 18.736], [7.437, 6.45, 22.76], [3.303, 7.915, 13.214], [1.933, 1.905, 18.899], [2.157, 8.461, 17.949], [7.424, 2.438, 17.815], [3.938, 3.646, 22.822], [5.486, 1.4, 18.612], [4.828, 4.578, 14.826], [6.796, 7.795, 15.558], [0.297, 9.366, 15.501], [0.434, 5.732, 19.188], [1.892, 5.464, 17.117], [9.46, 0.332, 17.051], [9.02, 0.04, 11.445], [3.654, 2.897, 14.897], [1.119, 3.076, 13.564], [6.698, 3.329, 14.41], [0.614, 9.639, 17.514], [0.761, 6.835, 15.123], [5.074, 7.136, 12.596], [4.253, 4.05, 10.392]]}, "structure_after_r2SCAN": {"cell_angstrom": [10.5, 10.5, 28.0], "elements": "O Si O Si O O Si Si O Si O Si O O O O Si O O O O Si Si O O O Si O O O O O Si O O O O Si O O O O Si O O Si Si Si O O O Si O O Si O O O O O O Si Si O O O O O Si Si Si Si O Hf O O Hf O O O Hf Hf O O O Hf O Hf O Hf O O Hf O O O O Hf O O O O O Hf Hf O O Hf Hf O O Hf Hf O Hf O O Hf O O O O O O O O Hf O Hf O Hf O O O O O O Hf O O O Hf Hf Hf O O O O Sn O Sn O Sn O Sn O", "tags": "001110000111110001010111100110010101011101101011111100110110000000000011112222222112121111212222121111112121222222222121111222211122121211112111111111111111", "positions_angstrom": [[10.264, 2.8, 5.448], [2.263, 7.018, 6.992], [4.119, 5.105, 12.676], [6.441, 1.988, 13.452], [4.287, 7.47, 10.706], [3.798, 2.827, 8.237], [10.419, 5.594, 7.488], [8.931, 3.667, 5.957], [3.517, 6.931, 5.989], [1.047, 5.632, 15.337], [5.822, 1.98, 9.672], [4.308, 2.591, 9.725], [7.939, 4.527, 11.783], [5.3, 10.255, 10.971], [2.628, 7.058, 8.573], [5.298, 7.05, 7.813], [6.586, 6.3, 8.405], [5.02, 1.73, 12.729], [7.691, 7.498, 8.47], [8.855, 6.572, 10.614], [1.378, 5.684, 6.809], [9.536, 7.938, 15.512], [3.496, 9.134, 13.772], [8.963, 2.648, 9.962], [5.252, 9.223, 16.585], [4.754, 1.205, 6.296], [3.985, 2.627, 6.633], [7.716, 0.071, 9.946], [0.391, 0.325, 10.878], [5.816, 10.239, 8.266], [1.142, 0.468, 6.078], [9.108, 10.145, 13.167], [9.658, 3.0, 8.518], [0.624, 1.387, 14.521], [2.437, 2.69, 6.084], [6.516, 7.019, 17.335], [10.167, 6.987, 8.264], [7.464, 5.938, 11.157], [2.098, 3.487, 11.986], [7.041, 0.851, 14.39], [7.506, 3.908, 5.17], [1.79, 8.491, 10.557], [6.16, 0.376, 9.712], [3.308, 9.922, 7.388], [9.928, 2.697, 12.309], [5.055, 7.336, 6.226], [0.716, 9.525, 9.98], [9.074, 7.498, 9.322], [6.507, 5.647, 9.873], [7.505, 2.029, 12.112], [9.682, 8.864, 9.964], [3.09, 4.62, 11.488], [1.452, 8.335, 6.484], [1.031, 9.946, 8.485], [2.784, 7.244, 10.179], [3.447, 1.482, 10.584], [5.306, 8.948, 6.002], [2.258, 5.859, 10.867], [6.733, 6.872, 12.21], [5.923, 6.235, 5.36], [10.247, 4.506, 8.67], [1.723, 9.815, 7.063], [6.281, 4.722, 5.932], [6.855, 5.044, 7.421], [4.933, 3.802, 6.004], [8.547, 2.899, 7.339], [9.44, 5.187, 6.266], [0.447, 2.175, 7.933], [0.943, 2.064, 6.363], [4.836, 10.209, 6.961], [4.225, 0.691, 11.775], [8.619, 3.11, 11.516], [5.318, 6.354, 14.581], [9.046, 0.739, 14.897], [-0.272, 6.496, 22.628], [-0.277, 8.938, 22.69], [8.478, 2.55, 22.267], [1.474, 6.545, 20.669], [3.224, 6.495, 22.626], [1.475, 1.298, 20.685], [1.474, 7.791, 22.258], [2.528, 1.113, 15.425], [-0.254, 0.161, 19.101], [8.475, 9.27, 20.876], [5.11, 4.573, 16.629], [4.977, 2.55, 22.267], [3.565, 10.363, 18.974], [3.466, 9.261, 17.323], [3.695, 7.34, 17.774], [1.633, 6.462, 18.5], [4.972, 6.549, 20.669], [3.172, 2.552, 18.711], [-0.273, 5.133, 21.151], [1.475, 4.016, 20.87], [6.726, 8.938, 22.691], [-0.274, 3.695, 22.686], [4.087, 1.064, 16.651], [8.475, 7.794, 22.26], [3.181, 5.272, 19.052], [8.073, 7.974, 14.893], [2.844, 9.581, 15.212], [6.769, 5.212, 19.071], [8.365, 5.089, 16.749], [5.014, 5.857, 18.255], [3.225, 10.385, 21.167], [8.673, 2.61, 15.431], [8.478, 6.546, 20.672], [8.395, 6.232, 18.304], [6.727, 10.386, 21.17], [4.977, 4.021, 20.872], [6.727, 1.253, 22.644], [1.476, 2.548, 22.268], [-0.275, 10.385, 21.168], [8.479, 4.016, 20.868], [6.729, 5.132, 21.149], [-0.271, 1.251, 22.644], [3.224, 8.936, 22.688], [8.355, 1.462, 18.571], [3.227, 1.25, 22.643], [1.436, 0.689, 17.1], [3.212, -0.031, 12.832], [6.677, 0.357, 19.081], [0.255, 4.486, 14.528], [4.977, 9.274, 20.88], [6.729, 3.695, 22.682], [4.976, 1.302, 20.685], [4.975, 7.792, 22.258], [2.609, 5.661, 14.915], [7.218, 3.649, 16.157], [5.123, 8.856, 13.822], [3.225, 5.132, 21.151], [1.474, 9.271, 20.877], [9.337, 7.841, 17.196], [8.476, 1.297, 20.686], [-0.483, 2.711, 18.58], [6.724, 6.498, 22.622], [2.965, 7.777, 13.142], [1.288, 1.921, 18.768], [1.478, 8.447, 17.847], [6.765, 2.515, 17.748], [3.225, 3.693, 22.684], [4.863, 1.465, 18.506], [4.223, 4.59, 14.778], [6.204, 7.902, 15.538], [-0.259, 9.426, 15.425], [-0.271, 5.76, 19.05], [1.132, 5.446, 16.925], [8.825, 0.328, 16.948], [8.989, 0.218, 11.386], [2.91, 2.917, 14.631], [0.986, 3.05, 13.488], [6.146, 3.374, 14.314], [-0.04, 9.644, 17.433], [0.153, 6.944, 14.974], [4.812, 7.063, 12.617], [4.136, 4.018, 10.412]]}, "run_times": ["melt and quench of 2 cells with the learned potential PET-MAD, 64 runs (156 atoms): 2,024 to 5,084 s each on 4 vCPUs (AMD EPYC, Intel Xeon).", "r²SCAN relaxation, 128 runs (156 atoms): 91 to 918 s each on 16 vCPUs (AMD EPYC, Intel Xeon).", "HSE06 single point, 4 runs (156 atoms): 401 to 711 s each on 16 vCPUs (AMD EPYC, Intel Xeon)."]}